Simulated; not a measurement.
{"formula": "C17H16N2", "space_group": "P-1", "property": "point defect", "of": {"defect": "N vacancy", "site": ["N", "2i", 0.1676, 0.8679, 0.1912]}, "method": {"name": "DD-RSH-CAM supercell at one k-point, with the atoms held where r²SCAN+rVV10 left them after a search in PBEsol, and corrected for its size", "program": "VASP 6.6.1, with our DFT code for the band gap and the permittivities, and pydefect 0.10.1 for the correction", "known_error": "Seven anion vacancies' levels were 0.2 eV from measured ones on average."}, "notes": ["Charges from +3 to −1 were calculated, in a supercell of 140 atoms whose images lie 10.4 Å apart. There, at one mean-value k-point, away from Γ, VASP relaxed 15 defect structures with PBEsol, and then, with r²SCAN+rVV10, the best at each charge that the defect held. A relaxation stops, often at its first step in the second functional, once it is predicted to gain under 4 meV more in the first or 8 meV in the second, and that gain is counted. One that runs out of steps may have up to 50 meV left. The size correction (after Kumagai and Oba) uses a static permittivity of 2.7 to 3.6 by axis. Of two sites it is on the one that is lowest at a charge of +1, by 0.08 eV in PBEsol. Its other charges were started only there, and on another site its levels may differ.", "Only the nearest neighbours are listed, so longer bonds may be left out.", "The remaining notes are on the crystal's structure and ground state.", "In a crystal of molecules, the gap in r²SCAN+rVV10 was typically 35 to 45% narrower than by G₀W₀ in our tests."], "caution": "Some of these results are doubtful; see the notes after them.", "structure": {"cell": {"a": 7.842, "b": 8.358, "c": 9.931, "alpha": 82.32, "beta": 89.11, "gamma": 79.53}, "sites": [["C", "2i", 0.0334, 0.3086, 0.4294], ["C", "2i", 0.0175, 0.754, 0.6836], ["C", "2i", 0.0449, 0.7225, 0.4459], ["C", "2i", 0.1475, 0.848, 0.6713], ["C", "2i", 0.1803, 0.2139, 0.9666], ["C", "2i", 0.1766, 0.8158, 0.4332], ["C", "2i", 0.1972, 0.3761, 0.9703], ["C", "2i", 0.2272, 0.8778, 0.5472], ["C", "2i", 0.2529, 0.9122, 0.0635], ["C", "2i", 0.2574, 0.8536, 0.3002], ["C", "2i", 0.2729, 0.0882, 0.0575], ["C", "2i", 0.3091, 0.4137, 0.0644], ["C", "2i", 0.3867, 0.1259, 0.152], ["C", "2i", 0.4061, 0.289, 0.1527], ["C", "2i", 0.4272, 0.2543, 0.6216], ["C", "2i", 0.4419, 0.8776, 0.3005], ["C", "2i", 0.4367, 0.4236, 0.6601], ["H", "2i", 0.0059, 0.6752, 0.357], ["H", "2i", 0.0454, 0.269, 0.2197], ["H", "2i", 0.0929, 0.1842, 0.8936], ["H", "2i", 0.1351, 0.3816, 0.42], ["H", "2i", 0.1238, 0.4732, 0.8994], ["H", "2i", 0.1869, 0.9009, 0.7569], ["H", "2i", 0.1715, 0.8971, 0.9796], ["H", "2i", 0.3268, 0.9532, 0.5389], ["H", "2i", 0.3223, 0.5402, 0.0673], ["H", "2i", 0.2998, 0.2226, 0.6435], ["H", "2i", 0.3355, 0.5173, 0.6078], ["H", "2i", 0.3805, 0.8334, 0.0564], ["H", "2i", 0.4188, 0.4244, 0.7693], ["H", "2i", 0.4379, 0.542, 0.3667], ["H", "2i", 0.4488, 0.2552, 0.5122], ["H", "2i", 0.4976, 0.3145, 0.2241], ["N", "2i", 0.1676, 0.8679, 0.1912], ["N", "2i", 0.4936, 0.0045, 0.2375]], "relaxed_in": "r²SCAN+rVV10", "starting_structure": "a measured one from the Crystallography Open Database"}, "values": {"host_band_gap_eV": 5.34, "stable_charges": [1, 0, -1], "transition_levels": [{"charges": "+1/0", "above_valence_band_eV": 1.1, "below_conduction_band_eV": 4.24}, {"charges": "0/-1", "above_valence_band_eV": 4.28, "below_conduction_band_eV": 1.05}]}, "ground_state": {"method": "r²SCAN+rVV10", "program": "our DFT code", "energy_above_hull_meV_per_atom": 181, "magnetic_order": "none"}, "notes_on_the_results": {"notes": ["VASP then ran DD-RSH-CAM on three of the defect's structures and on the perfect cell, with the atoms held. Those are the states that were stable in r²SCAN or might become so, and the hybrid hasn't tested any other charge. The valence-band top is the perfect cell's highest level, moved by r²SCAN's step from its k-point to the true top, and the gap of 5.3 eV is DD-RSH-CAM's by our DFT code. DD-RSH-CAM's share of exact exchange falls from 100% at short range to 34% at long range, which is the inverse of the crystal's electronic permittivity, and is half way between at 0.4 Å.", "As the Fermi level rises through the gap, the defect's charge goes from +1 to 0, then −1. (+1/0) lies 1.10 eV above the valence-band top and 4.24 eV below the conduction-band bottom. (0/−1) lies 4.28 eV above the valence-band top and 1.05 eV below the conduction-band bottom.", "Counting from the valence-band top, the study from r²SCAN+rVV10's energies, in HSE06's gap of 3.6 eV, has (+1/0) at 0.36 eV; (0/−1) at 3.06 eV. That puts (+1/0) 3.22 eV and (0/−1) 0.52 eV below HSE06's conduction-band bottom.", "At a charge of +1, one H atom nearby moves 2.1 Å, into the empty site, and then has 1 C at 1.09 Å, while 2 other H atoms move 1.1 Å, and two C have formed a bond of 1.48 Å. At a charge of 0, with one unpaired electron and 37% of the atoms' spin on one C and one N, one H atom nearby moves 2.1 Å, into the empty site, and then has 1 C at 1.10 Å, while one other H atom moves 1.1 Å towards the site, and two C have formed a bond of 1.50 Å. At a charge of −1, one H atom nearby moves 1.9 Å, into the empty site, and then has 1 C at 1.10 Å, and two C have formed a bond of 1.52 Å.", "At a charge of −1, DD-RSH-CAM leaves a force of 1.0 eV/Å, net of any in the perfect cell, on an atom, so that state might gain up to some tenths of an eV by relaxing.", "The remaining notes are on the crystal's structure and ground state.", "Its volume ends 7% smaller than in the measured structure from which it began. The calculation leaves out thermal and zero-point expansion."]}, "run_times": {"this_property": ["Our DFT code, r²SCAN DFPT permittivity and Born charges with their ground state (70 atoms, 32 k-points, further k-points of its own for the field's response): 64 s on 16 vCPUs (Intel Xeon).", "Our DFT code, RPA@r²SCAN dielectric matrix at one q-point with its ground state (70 atoms, 1 k-point, 2,646 empty bands, 100 eV screening cutoff): 2.0 min on 16 vCPUs (Intel Xeon).", "Our DFT code, DD-RSH-CAM single point (70 atoms, 18 k-points): 5.1 min on 32 vCPUs (Intel Xeon).", "Our DFT code, DD-RSH-CAM's screened stand-in single point with band energies (70 atoms, 18 k-points, bands at 2 k-points): 7.0 min on 32 vCPUs (Intel Xeon).", "Our DFT code, r²SCAN single point, 2 runs (70 atoms): 6 s (18 k-points) and 14 s (64 k-points) on 16 vCPUs (AMD EPYC).", "Our DFT code, r²SCAN single point with band energies, 3 runs (70 atoms): from 12 s (18 k-points, bands at 44 k-points) to 29 s (40 k-points, bands at 4 k-points) on 16 vCPUs, summing to 58 s.", "Our DFT code, HSE06 single point with band energies (70 atoms, 18 k-points, bands at 2 k-points): 5.7 min on 32 vCPUs (Intel Xeon).", "Our DFT code, r²SCAN DFPT Γ-point phonons, permittivity and Born charges with their ground state (70 atoms, 32 k-points, further k-points of its own for the field's response): 5.3 min on 16 vCPUs (Intel Xeon).", "pydefect, finite-size charge corrections, 16 runs: 2 to 3 s each on 4 vCPUs, summing to 36 s.", "Its runs, timed or not, include those on the perfect crystal, and the semilocal search for the defect's structures."]}}